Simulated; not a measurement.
{"formula": "MnSbO4", "space_group": "Cm", "property": "orbital make-up of the electronic states", "method": {"name": "r²SCAN+U (U = 1.7 eV on Mn), with Löwdin's projections of the states", "program": "our DFT code", "known_error": "In our tests on eleven compounds of Cr to Ni, VASP's U, which acts on other orbitals than our DFT code's, gave the d states 1 to 9 points more of the valence edge, in one made the lowest empty state another band's, and moved the d states' centre up by up to 0.4 eV and the anion's p down by up to 0.6 in the five where those were compared, while another choice of orbitals often changes a share by 10 to 60% of itself."}, "notes": ["Our DFT code projects the states on free atoms' orbitals, made orthogonal by Löwdin's method, and our own script averages over energy, so counts and shares are approximate.", "A shell's centre is the mean energy of the middle 80% of its filled states, over all its element's atoms, and its marks are the means around their 10% and 90% points. Its count includes its share of the bonds, so a formally empty shell has one too.", "What a shell has below the lowest energy that is counted, as in the 2s bands of N, O and F, is left out, so its count can be short.", "Energies are from the Fermi level, and states are counted down to −12 eV, or −17 for Sb 5s. A shell may have gaps between its marks, so its centre is a mean and needn't be a level. Weight in a distant band can pull a mark far out, and the centre too.", "The U lowers the filled states of the shell that it acts on and raises the empty ones, so these figures depend on its size.", "Densities of states are of both spins, and are converged to about 5%, except beside narrow peaks and in dips. Those at the Fermi level are averaged over about 0.1 eV, so beside a steep edge they take in its tail.", "The rest of the states lies in shells that aren't named, such as most elements' outer s, or in no orbital, as between the atoms. Most metals' empty p shells aren't projected on, so their neighbours' counts and shares take in part of that weight.", "These states are calculated without spin–orbit coupling, which would split Sb 5p.", "The remaining notes are on the crystal's structure and ground state.", "r²SCAN+U can choose the wrong magnetic order, or give one to a crystal that really has none."], "caution": "The crystal's structure or ground state is in some doubt; see the notes after the results.", "structure": {"cell": {"a": 15.248, "b": 3.899, "c": 10.461, "beta": 107.55}, "sites": [["Mn", "2a", 0, 0, 0], ["Mn", "2a", 0.2464, 0, 0.2657], ["Mn", "2a", 0.4946, 0, 0.4964], ["Mn", "2a", 0.7442, 0, 0.7642], ["Sb", "2a", 0.0597, 0, 0.3159], ["Sb", "2a", 0.3067, 0, 0.577], ["Sb", "2a", 0.5577, 0, 0.8135], ["Sb", "2a", 0.8117, 0, 0.0702], ["O", "2a", 0.0035, 0, 0.4634], ["O", "2a", 0.0503, 0, 0.8446], ["O", "2a", 0.1172, 0, 0.1728], ["O", "2a", 0.1903, 0, 0.4278], ["O", "2a", 0.2555, 0, 0.73], ["O", "2a", 0.3032, 0, 0.0916], ["O", "2a", 0.3533, 0, 0.4219], ["O", "2a", 0.441, 0, 0.6678], ["O", "2a", 0.511, 0, 0.9697], ["O", "2a", 0.5492, 0, 0.341], ["O", "2a", 0.6119, 0, 0.6674], ["O", "2a", 0.6935, 0, 0.9122], ["O", "2a", 0.7625, 0, 0.2219], ["O", "2a", 0.7963, 0, 0.6125], ["O", "2a", 0.8552, 0, 0.9102], ["O", "2a", 0.9472, 0, 0.1588]], "relaxed_in": "r²SCAN+U (U = 1.7 eV on Mn)", "starting_structure": "a calculated one from the Materials Project"}, "values": {"filled_shells": {"Mn 3d": {"electrons_per_atom": 4.9, "centre_eV": -4.11, "lower_mark_eV": -6.3, "upper_mark_eV": -1.3}, "Sb 5s": {"electrons_per_atom": 0.7, "centre_eV": -9.66, "lower_mark_eV": -11.3, "upper_mark_eV": -5.5}, "Sb 5p": {"electrons_per_atom": 1.0, "centre_eV": -6.5, "lower_mark_eV": -8.9, "upper_mark_eV": -3.9}, "O 2p": {"electrons_per_atom": 5.1, "centre_eV": -4.23, "lower_mark_eV": -7.5, "upper_mark_eV": -2.1}}, "states_at_the_fermi_level_per_eV_per_atom": 0.05, "mean_states_per_eV_per_atom_in_ranges_from_the_fermi_level": {"−1.5 to 0 eV": 0.11, "−0.3 to 0 eV": 0.07, "0 to 0.3 eV": 0.052, "0 to 1.5 eV": 0.11}, "shares_at_the_fermi_level_percent": {"Mn 3d": 52, "O 2p": 42, "Sb 5p": 1, "the rest": 5}, "states_at_the_fermi_level_per_eV_per_atom_of_its_element": {"Mn 3d": 0.15, "Sb 5s": 0.001, "Sb 5p": 0.003, "O 2p": 0.031}}, "ground_state": {"method": "r²SCAN+U", "program": "our DFT code", "energy_above_hull_meV_per_atom": 98, "magnetic_order": "ferromagnetic", "kind_of_order_is_decided_in_this_method": false}, "notes_on_the_results": {"notes": ["Within 1.5 eV of the Fermi level the density of states, per eV and atom and averaged over about 0.1 eV, is highest (0.20) at +0.95 eV. It stays above half of that from +0.53 to +1.33 eV. Within 1.5 eV of the Fermi level it is lowest (0.033) at the upper end of that range.", "The remaining notes are on the crystal's structure and ground state.", "The crystal lies 98 meV per atom above another structure of this formula, one built by analogy with a form of CrSbO₄, in space group Cmmm.", "The magnetic order is undecided, since the lowest states are too close to rank with confidence.", "The electrons with a U may settle in several states, and this is the lowest that a search found in this cell.", "The crystal comes out as a metal with its U, which suits insulators: a U favours moments, and an order of charges or orbitals that would open a gap can be missed."]}, "run_times": {"this_property": ["Our DFT code, r²SCAN+U single point with density of states (24 atoms, 400 k-points, 2,023-point k-mesh for the density of states, spin-polarised): 13 min on 16 vCPUs (Intel Xeon)."]}}